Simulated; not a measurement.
{"material": "Cmmm BiTi₈O₇(010) on P4₂/mnm TaO₂(100)", "family": "joints between two conductors", "design": {"substrate": "TaO2", "film": "BiTi8O7", "fit": 1}, "method": "One abrupt interface between two stoichiometric slabs in vacuum, at 0 K, with the film strained to the substrate. Indices are on the axes of each space group's standard setting. Each crystal was relaxed beforehand in r²SCAN+rVV10 in VASP. The learned potential PET-MAD ranked its faces and endings, and with D3 chose the arrangement, and but for magnetic metals and some other magnets set the film's thinning and inner displacements and each slab's far face, which DFT holds as they are. r²SCAN+rVV10 in our DFT code (PAW, 480 eV, dipole correction) relaxed up to 6 Å on each side of the interface, and the same atoms of each slab alone, for up to three pairs of endings. The values are those of the pair with the highest work of separation less the cost of its two cuts, which is the potential's less what the bare slabs gain in DFT.", "check_against_measurements": {"summary": "The works were compared with published values for 30 pairs. The 6 pairs of solid elements, whose values rest on estimated surface energies, were 0.27 J/m² off (root mean square), but the 24 of a metal on a carbide, nitride or boride, mostly measured as liquid drops and then raised by 28% (the median by which the solid metals' calculated surface energies exceed their liquids' measured surface tensions), were 1.3 J/m² too high on average, and their differences hardly beat predicting none (1.15 against 1.26 J/m²). The work functions of 41 faces, nearly all of elements, were 0.31 eV off, and 0.11 eV too low on average. Works between other compounds, and the distance, are unchecked. About a fifth of the library was added after this comparison: most of its magnets, ordered alloys and semimetals, every crystal of over 24 atoms, and those with Pr, Nd or a noble gas.", "properties": {"work of separation": {"bar": "missed, with an error in a change of 1.18 J/m², against a bar of 0.45 and 1.44 for predicting no change", "least_change_taken_as_resolved": "1.45 J/m²"}, "contact potential": {"bar": "missed, with an error in a change of 0.41 eV, against a bar of 0.30 and 0.82 for predicting no change", "least_change_taken_as_resolved": "0.45 eV"}}}, "warnings": ["Nothing tests how far the two crystals would react in time, or whether this interface could be grown. Other faces, endings or oxygen contents can give very different values."], "caution": "Some of these results are doubtful; see the notes after them.", "substrate": {"formula": "TaO2", "space_group": "P4_2/mnm", "lattice_lengths_A": [4.948, 4.948, 2.853], "face": "(100)", "cells_in_the_ending": 1, "outer_planes_before_relaxing": "O, Ta at 1.1 Å, O at 2.1 Å, O at 2.5 Å", "on_the_relaxed_bare_face": "each element's outermost atom lies at a depth of 0.0 Å for O and 1.4 Å for Ta", "bare_work_function_eV": 4.64}, "film": {"formula": "BiTi8O7", "space_group": "Cmmm", "lattice_lengths_A": [7.797, 16.784, 3.012], "face": "(010)", "cells_in_the_ending": 1, "outer_planes_before_relaxing": "BiTi₂O, O₂ at 2.0 Å, Ti₂O at 2.9 Å", "on_the_relaxed_bare_face": "each element's outermost atom lies at a depth of 0.0 Å for Bi, 0.1 Å for O and 0.3 Å for Ti", "note": "The lattice lengths are the unstrained crystal's, and the bare levels the strained film's.", "bare_work_function_eV": 3.17}, "fit": "4 cells of BiTi₈O₇(010) on 7 of TaO₂(100), with [10-2] along [013], in 98.8 Å² and 233 atoms; the film is strained by +4.8% and +0.3% in the plane and −1.3% along its normal", "values": {"work_of_separation_J_per_m2": 1.83, "shortest_distance_across_A": 1.92, "contact_potential_eV": -1.47}, "standard_errors": {}, "definitions": {"work_of_separation_J_per_m2": "The energy to part the interface into two relaxed slabs, with the film still strained.", "shortest_distance_across_A": "The shortest distance between an atom of the substrate and one of the film.", "contact_potential_eV": "The film's work function less the substrate's, on the bare faces that join."}, "search": ["the learned potential PET-MAD, with D3's dispersion, relaxed 32 placings of 2 pairs of endings, and has a work of separation of 1.44 J/m² for this one", "TaO₂ ends, before relaxing and in one cell of its face, in O, Ta at 1.1 Å, O at 2.1 Å, O at 2.5 Å", "BiTi₈O₇ ends, before relaxing and in one cell of its face, in BiTi₂O, O₂ at 2.0 Å, Ti₂O at 2.9 Å"], "other_endings": ["in the same DFT with BiTi₈O₇ ending in O₂, Ti₂O at 0.9 Å, Ti at 1.4 Å, Ti at 3.0 Å, which ranks 0.73 J/m² behind: contact potential −0.57 eV and work of separation 1.10 J/m², with a bare work function of 4.06 eV for BiTi₈O₇ and Ti–O nearest across (its joined cell's furthest atom, of O, moved 2.37 Å; less sure, for a rearranged joined cell and a rearranged bare slab)"], "bonding": "shortest distance across 1.92 Å (Ti–O, the film's atom first); contacts within 1.17 times their covalent radii and 0.7 Å of both atoms' shortest: Ti–O 11.1 per nm² at 1.92–2.28 Å, O–Ta 1.0 per nm² at 2.18 Å, Ti–Ta 1.0 per nm² at 2.87 Å, Bi–Ta 8.1 per nm² at 3.00–3.53 Å", "structure": {"cell_A": [[-8.56, 4.948, 0.0], [-2.853, -9.896, 0.0], [0.0, 0.0, 43.2]], "symbols": "O Ta O O Ta O O Ta O O Ta O O Ta O O Ta O O Ta O O Ta O O Ta O O Ta O O Ta O O Ta O O Ta O O Ta O O Ta O O Ta O O Ta O O Ta O O Ta O O Ta O O Ta O O Ta O O Ta O O Ta O O Ta O O Ta O O Ta O O Ta O O Ta O O Ta O O Ta O O Ta O O Ta O O Ta O O Ta O O O Ti Ti O Ti Ti O Ti Ti O O Bi Ti Ti O O O Ti Ti O Ti Ti O Ti Ti O O Bi Ti Ti O O O Ti Ti O Ti Ti O Ti Ti O O Bi Ti Ti O O O Ti Ti O Ti Ti O Ti Ti O O Bi Ti Ti O O O Ti Ti O Ti Ti O Ti Ti O O Bi Ti Ti O O O Ti Ti O Ti Ti O Ti Ti O O Bi Ti Ti O O O Ti Ti O Ti Ti O Ti Ti O O Bi Ti Ti O O O Ti Ti O Ti Ti O Ti Ti O O Bi Ti Ti O", "substrate_atoms": 105, "positions_from_the_learned_potential_A": [[-7.13, -4.56, 7.59], [-8.56, -5.0, 8.83], [-7.13, -1.33, 9.52], [-8.56, -3.67, 10.18], [-7.13, -2.49, 11.21], [-8.56, -1.33, 12.18], [-7.14, -3.85, 12.63], [-8.56, -4.95, 13.67], [-7.13, -1.1, 14.66], [-8.53, -3.5, 15.11], [-6.96, -2.45, 16.11], [-8.59, -1.43, 16.92], [-7.08, -3.83, 17.52], [-8.54, -4.99, 18.34], [-7.25, -1.1, 19.38], [-7.13, 0.39, 7.59], [-8.56, -0.05, 8.83], [-7.13, 3.62, 9.52], [-8.56, 1.28, 10.18], [-7.13, 2.45, 11.21], [-8.56, 3.62, 12.18], [-7.14, 1.1, 12.63], [-8.56, -0.0, 13.67], [-7.15, 3.85, 14.72], [-8.6, 1.36, 15.12], [-7.29, 2.46, 16.21], [-8.53, 3.68, 17.27], [-7.25, 1.04, 17.69], [-8.74, -0.21, 18.42], [-6.95, 3.88, 19.51], [-4.28, -4.56, 7.59], [-5.7, -5.0, 8.83], [-4.28, -1.33, 9.52], [-5.71, -3.67, 10.18], [-4.28, -2.49, 11.21], [-5.71, -1.33, 12.18], [-4.28, -3.85, 12.63], [-5.71, -4.95, 13.67], [-4.28, -1.1, 14.7], [-5.67, -3.56, 15.05], [-4.29, -2.49, 16.2], [-5.68, -1.37, 17.24], [-4.27, -3.97, 17.55], [-5.69, -4.88, 18.68], [-4.18, -1.15, 19.58], [-4.28, 0.39, 7.59], [-5.7, -0.05, 8.83], [-7.13, -6.28, 9.52], [-5.71, 1.28, 10.18], [-4.28, 2.45, 11.21], [-8.56, -6.28, 12.18], [-4.28, 1.1, 12.63], [-5.71, -0.0, 13.67], [-7.15, -6.05, 14.66], [-5.75, 1.46, 15.1], [-7.01, -7.44, 16.08], [-8.54, -6.43, 17.05], [-4.46, 1.06, 17.4], [-5.69, 0.04, 18.68], [-7.47, -4.69, 19.96], [-1.42, -4.56, 7.59], [-2.85, -5.0, 8.83], [-1.42, -1.33, 9.52], [-2.86, -3.67, 10.18], [-1.43, -2.49, 11.21], [-2.86, -1.33, 12.18], [-1.43, -3.85, 12.63], [-2.85, -4.95, 13.67], [-1.43, -1.09, 14.69], [-2.82, -3.53, 15.12], [-1.37, -2.4, 16.22], [-2.87, -1.34, 17.15], [-1.51, -3.82, 17.63], [-2.81, -5.09, 18.65], [-1.44, -0.67, 19.59], [-1.42, 0.39, 7.59], [-2.85, -0.05, 8.83], [-4.28, -6.28, 9.52], [-2.86, 1.28, 10.18], [-4.28, -7.44, 11.21], [-5.71, -6.28, 12.18], [-4.28, -8.79, 12.63], [-2.85, -0.0, 13.67], [-4.28, -6.05, 14.69], [-2.81, 1.38, 15.07], [-4.31, -7.43, 16.2], [-5.75, -6.3, 17.18], [-4.2, -8.76, 17.67], [-3.0, 0.15, 18.57], [-5.27, -3.42, 19.9], [-9.98, -4.56, 7.59], [-8.56, 4.9, 8.83], [-9.98, -1.33, 9.52], [-2.86, -8.61, 10.18], [-9.99, -2.49, 11.21], [-2.86, -6.28, 12.18], [-9.99, -3.85, 12.63], [0.0, 0.0, 13.67], [-9.98, -1.14, 14.59], [-2.92, -8.51, 15.06], [-10.11, -2.49, 16.03], [-2.81, -6.3, 17.1], [-9.91, -3.84, 17.46], [-11.22, -4.68, 18.87], [-9.94, -1.6, 19.27], [-7.55, -1.12, 35.6], [-6.47, -4.0, 35.61], [-9.34, -0.89, 34.83], [-7.53, -5.46, 34.84], [-8.44, 1.15, 34.73], [-7.01, -2.56, 34.45], [-5.58, -6.27, 32.76], [-7.01, -2.56, 32.44], [-8.95, -1.84, 32.32], [-7.91, -4.52, 32.32], [-7.93, -0.23, 31.45], [-6.08, -4.89, 31.45], [-8.43, -3.18, 29.45], [-6.05, -5.02, 29.46], [-7.96, -0.11, 29.46], [-1.3, -4.42, 29.46], [-6.07, -4.93, 27.46], [-7.94, -0.2, 27.46], [-7.91, -4.53, 26.62], [-8.96, -1.84, 26.62], [-7.01, -2.57, 26.52], [-8.44, 1.15, 26.09], [-7.01, -2.54, 24.55], [-8.45, 1.16, 24.15], [-7.54, -5.5, 24.09], [-9.39, -0.86, 24.05], [-6.53, -3.96, 23.23], [-7.57, -1.16, 23.3], [-6.78, -7.46, 20.22], [-7.4, -1.12, 21.33], [-6.57, -3.56, 21.32], [-8.44, -2.9, 21.34], [-4.69, 0.12, 35.6], [-3.62, -2.77, 35.61], [-6.48, 0.34, 34.83], [-4.68, -4.22, 34.84], [-5.58, 2.39, 34.73], [-4.15, -1.32, 34.45], [-2.73, -5.03, 32.76], [-4.15, -1.32, 32.44], [-6.1, -0.6, 32.32], [-5.06, -3.28, 32.32], [-5.08, 1.01, 31.45], [-3.23, -3.65, 31.45], [-5.58, -1.95, 29.45], [-3.2, -3.79, 29.46], [-5.1, 1.12, 29.46], [-7.01, 1.76, 29.46], [-3.22, -3.7, 27.46], [-5.09, 1.04, 27.46], [-5.06, -3.29, 26.62], [-6.11, -0.6, 26.62], [-4.16, -1.33, 26.52], [-5.58, 2.38, 26.09], [-4.16, -1.38, 24.52], [-5.51, 2.43, 24.12], [-4.68, -4.32, 24.03], [-6.48, 0.44, 24.05], [-3.69, -2.77, 23.18], [-4.62, 0.08, 23.31], [-4.22, -5.91, 21.17], [-4.54, -0.11, 21.31], [-3.84, -2.57, 21.07], [-5.62, -1.8, 21.66], [-4.69, -8.54, 35.6], [-0.76, -1.53, 35.61], [-3.63, 1.58, 34.83], [-1.82, -2.99, 34.84], [-5.58, -6.27, 34.73], [-1.3, -0.09, 34.45], [-8.44, 1.15, 32.76], [-1.3, -0.09, 32.44], [-3.25, 0.64, 32.32], [-2.21, -2.05, 32.32], [-5.08, -7.65, 31.45], [-8.94, 2.53, 31.45], [-2.72, -0.71, 29.45], [-8.91, 2.4, 29.46], [-5.1, -7.53, 29.46], [-7.01, -6.9, 29.46], [-8.93, 2.49, 27.46], [-5.09, -7.62, 27.46], [-2.2, -2.06, 26.62], [-3.25, 0.64, 26.62], [-1.3, -0.09, 26.52], [-5.58, -6.28, 26.09], [-1.28, -0.09, 24.55], [-5.62, -6.3, 24.11], [-1.85, -3.07, 24.03], [-3.6, 1.63, 24.08], [-0.74, -1.45, 23.25], [-4.66, -8.65, 23.2], [-1.33, -4.27, 21.2], [-1.77, 0.84, 21.19], [-0.86, -1.49, 21.32], [-2.74, -0.89, 21.66], [-10.4, -2.36, 35.6], [-9.32, -5.24, 35.61], [-3.63, -7.08, 34.83], [-7.53, 3.2, 34.84], [-2.73, -5.03, 34.73], [-9.86, -3.8, 34.45], [-5.58, 2.39, 32.76], [-9.86, -3.8, 32.44], [-3.25, -8.02, 32.32], [-7.91, 4.14, 32.32], [-2.23, -6.42, 31.45], [-8.94, -6.13, 31.45], [-2.72, -9.37, 29.45], [-8.91, -6.26, 29.46], [-2.25, -6.3, 29.46], [-4.15, -5.66, 29.46], [-8.93, -6.17, 27.46], [-2.24, -6.38, 27.46], [-7.91, 4.13, 26.62], [-3.25, -8.02, 26.62], [-9.86, -3.8, 26.52], [-2.73, -5.04, 26.09], [-9.88, -3.77, 24.51], [-2.75, -5.06, 24.12], [-7.48, 3.14, 24.04], [-3.63, -7.04, 24.01], [-9.31, -5.12, 23.17], [-10.39, -2.43, 23.15], [-6.9, 1.75, 21.23], [-10.34, -2.59, 20.86], [-9.2, -4.89, 21.15], [-11.2, -4.59, 21.12]], "relaxed_positions_A": [[-7.13, -4.56, 7.59], [-8.56, -5.0, 8.83], [-7.13, -1.33, 9.52], [-8.56, -3.67, 10.18], [-7.13, -2.49, 11.21], [-8.56, -1.33, 12.18], [-7.14, -3.85, 12.63], [-8.56, -4.95, 13.67], [-7.13, -1.12, 14.62], [-8.53, -3.55, 14.95], [-7.23, -2.46, 16.13], [-8.54, -1.15, 17.02], [-6.81, -3.99, 17.32], [-8.6, -4.6, 18.0], [-7.17, -1.44, 19.33], [-7.13, 0.39, 7.59], [-8.56, -0.05, 8.83], [-7.13, 3.62, 9.52], [-8.56, 1.28, 10.18], [-7.13, 2.45, 11.21], [-8.56, 3.62, 12.18], [-7.14, 1.1, 12.63], [-8.56, 0.0, 13.67], [-7.13, 3.86, 14.69], [-8.58, 1.39, 15.1], [-7.27, 2.47, 16.2], [-8.58, 3.64, 17.23], [-7.17, 1.11, 17.59], [-8.6, -0.08, 18.69], [-6.94, 4.12, 19.25], [-4.28, -4.56, 7.59], [-5.7, -5.0, 8.83], [-4.28, -1.33, 9.52], [-5.71, -3.67, 10.18], [-4.28, -2.49, 11.21], [-5.71, -1.33, 12.18], [-4.28, -3.85, 12.63], [-5.71, -4.95, 13.67], [-4.27, -1.1, 14.68], [-5.64, -3.48, 15.02], [-4.25, -2.48, 16.15], [-5.66, -1.45, 17.12], [-4.14, -3.99, 17.48], [-5.55, -4.88, 18.6], [-4.23, -1.26, 19.57], [-4.28, 0.39, 7.59], [-5.7, -0.05, 8.83], [-7.13, -6.28, 9.52], [-5.71, 1.28, 10.18], [-4.28, 2.45, 11.21], [-8.56, -6.28, 12.18], [-4.28, 1.1, 12.63], [-5.71, 0.0, 13.67], [-7.14, -6.03, 14.69], [-5.74, 1.43, 15.08], [-7.05, -7.43, 16.13], [-8.54, -6.22, 17.0], [-4.49, 1.09, 17.49], [-5.82, -0.07, 18.64], [-7.46, -4.7, 19.61], [-1.42, -4.56, 7.59], [-2.85, -5.0, 8.83], [-1.42, -1.33, 9.52], [-2.86, -3.67, 10.18], [-1.43, -2.49, 11.21], [-2.86, -1.33, 12.18], [-1.43, -3.85, 12.63], [-2.85, -4.95, 13.67], [-1.45, -1.1, 14.7], [-2.84, -3.53, 15.1], [-1.38, -2.45, 16.23], [-2.91, -1.39, 17.18], [-1.5, -3.84, 17.66], [-2.75, -5.22, 18.51], [-1.56, -0.89, 19.57], [-1.42, 0.39, 7.59], [-2.85, -0.05, 8.83], [-4.28, -6.28, 9.52], [-2.86, 1.28, 10.18], [-4.28, -7.44, 11.21], [-5.71, -6.28, 12.18], [-4.28, -8.79, 12.63], [-2.85, 0.0, 13.67], [-4.3, -6.05, 14.7], [-2.91, 1.36, 15.04], [-4.38, -7.52, 16.16], [-5.7, -6.44, 17.35], [-4.36, -8.89, 17.57], [-3.1, 0.12, 18.64], [-5.15, -3.54, 19.89], [-9.98, -4.56, 7.59], [-8.56, 4.9, 8.83], [-9.98, -1.33, 9.52], [-2.86, -8.61, 10.18], [-9.99, -2.49, 11.21], [-2.86, -6.28, 12.18], [-9.99, -3.85, 12.63], [0.0, 0.0, 13.67], [-9.98, -1.1, 14.64], [-2.87, -8.47, 15.06], [-9.82, -2.48, 16.13], [-2.87, -6.4, 17.02], [-10.32, -3.82, 17.48], [-11.43, -4.74, 18.88], [-9.88, -1.66, 19.19], [-7.63, -1.23, 35.56], [-6.56, -4.11, 35.56], [-9.43, -1.01, 34.79], [-7.62, -5.57, 34.79], [-8.53, 1.04, 34.69], [-7.1, -2.67, 34.41], [-5.67, -6.38, 32.72], [-7.1, -2.67, 32.4], [-9.04, -1.95, 32.28], [-8.0, -4.63, 32.28], [-8.02, -0.34, 31.41], [-6.17, -5.0, 31.41], [-8.52, -3.29, 29.41], [-6.14, -5.13, 29.41], [-8.05, -0.22, 29.41], [-1.39, -4.53, 29.41], [-6.16, -5.04, 27.41], [-8.03, -0.31, 27.41], [-8.0, -4.64, 26.58], [-9.05, -1.95, 26.58], [-7.1, -2.68, 26.47], [-8.53, 1.03, 26.05], [-7.11, -2.65, 24.52], [-8.54, 1.06, 24.09], [-7.63, -5.63, 23.91], [-9.49, -0.97, 23.97], [-6.6, -4.02, 23.18], [-7.67, -1.27, 23.22], [-6.99, -7.44, 20.55], [-7.54, -1.3, 21.21], [-6.56, -3.86, 21.23], [-8.45, -3.08, 21.28], [-4.78, 0.01, 35.56], [-3.71, -2.88, 35.56], [-6.57, 0.23, 34.79], [-4.77, -4.33, 34.79], [-5.67, 2.28, 34.69], [-4.24, -1.43, 34.41], [-2.82, -5.15, 32.72], [-4.24, -1.43, 32.4], [-6.19, -0.71, 32.28], [-5.15, -3.39, 32.28], [-5.17, 0.9, 31.41], [-3.32, -3.76, 31.41], [-5.67, -2.06, 29.41], [-3.29, -3.9, 29.41], [-5.19, 1.01, 29.41], [-7.1, 1.65, 29.41], [-3.31, -3.81, 27.41], [-5.18, 0.93, 27.41], [-5.14, -3.4, 26.58], [-6.2, -0.71, 26.58], [-4.24, -1.44, 26.47], [-5.67, 2.27, 26.05], [-4.24, -1.45, 24.5], [-5.65, 2.29, 24.04], [-4.78, -4.41, 23.97], [-6.6, 0.31, 23.99], [-3.79, -2.85, 23.18], [-4.76, -0.04, 23.24], [-4.28, -6.1, 21.03], [-4.67, -0.19, 21.26], [-3.96, -2.6, 21.14], [-5.76, -1.94, 21.64], [-4.78, -8.65, 35.56], [-0.85, -1.64, 35.56], [-3.72, 1.47, 34.79], [-1.91, -3.1, 34.79], [-5.67, -6.38, 34.69], [-1.39, -0.2, 34.41], [-8.53, 1.04, 32.72], [-1.39, -0.2, 32.4], [-3.34, 0.53, 32.28], [-2.3, -2.16, 32.28], [-5.17, -7.76, 31.41], [-9.03, 2.42, 31.41], [-2.81, -0.82, 29.41], [-9.0, 2.29, 29.41], [-5.19, -7.65, 29.41], [-7.1, -7.01, 29.41], [-9.02, 2.38, 27.41], [-5.18, -7.73, 27.41], [-2.29, -2.17, 26.58], [-3.34, 0.53, 26.58], [-1.39, -0.2, 26.47], [-5.67, -6.39, 26.05], [-1.4, -0.21, 24.52], [-5.67, -6.4, 24.05], [-1.92, -3.16, 23.99], [-3.7, 1.53, 23.95], [-0.8, -1.56, 23.21], [-4.69, -8.75, 23.16], [-1.56, -4.38, 21.21], [-1.89, 0.7, 21.16], [-0.96, -1.61, 21.29], [-2.82, -0.96, 21.7], [-10.49, -2.47, 35.56], [-9.41, -5.35, 35.56], [-3.72, -7.19, 34.79], [-7.62, 3.09, 34.79], [-2.82, -5.14, 34.69], [-9.95, -3.91, 34.41], [-5.67, 2.28, 32.72], [-9.95, -3.91, 32.4], [-3.34, -8.13, 32.28], [-8.0, 4.03, 32.28], [-2.31, -6.53, 31.41], [-9.03, -6.24, 31.41], [-2.81, -9.48, 29.41], [-9.0, -6.37, 29.41], [-2.34, -6.41, 29.41], [-4.24, -5.77, 29.41], [-9.02, -6.28, 27.41], [-2.32, -6.49, 27.41], [-8.0, 4.02, 26.58], [-3.34, -8.13, 26.58], [-9.95, -3.91, 26.47], [-2.82, -5.15, 26.05], [-9.95, -3.9, 24.46], [-2.85, -5.17, 24.08], [-7.56, 3.05, 24.0], [-3.71, -7.16, 23.96], [-9.44, -5.25, 23.06], [-10.47, -2.57, 23.08], [-7.09, 1.54, 20.98], [-10.39, -2.69, 20.78], [-9.2, -4.96, 20.98], [-11.29, -4.7, 21.05]], "largest_force_eV_per_A": 0.074}, "notes_on_the_results": {"warnings": ["The joined cell has rearranged, moving an atom of O in TaO₂ by 2.6 Å, and another search could end elsewhere.", "The crystals have begun to react or mix, and the values include that. These atoms have lost at least half of their shortest bonds to their own crystal, and are bonded to the other: 1 O of TaO₂ (from Ta to Ti).", "Alone, the slab of TaO₂ has rearranged, moving an atom of O by 1.2 Å. Its bare levels are that slab's, and the work is measured against it."]}, "run_times": ["structure search with the learned potential PET-MAD and D3 (233 atoms): 644 s on 16 vCPUs (AMD EPYC).", "r²SCAN+rVV10 relaxation of a slab in our DFT code, 6 runs (105 to 233 atoms): 68 to 2,346 s each on 16 vCPUs (AMD EPYC).", "r²SCAN+rVV10 single point of a slab in our DFT code, 2 runs (233 atoms): 325 to 370 s each on 60 vCPUs (AMD EPYC, Intel Xeon).", "r²SCAN+rVV10 single point of a slab in our DFT code, 3 runs (105 to 128 atoms): 88 to 168 s each on 16 vCPUs (AMD EPYC)."]}